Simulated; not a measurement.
{"formula": "BaAg2CuV2O8", "space_group": "P-1", "property": "infrared spectrum", "method": {"name": "r²SCAN, from the harmonic vibrations at Γ and the Born charges, with those charges from Berry phases, and with the electronic permittivity in HSE06", "program": "dft", "known_error": "In our tests of r²SCAN on 200 measured infrared and Raman lines of 41 crystals, half of the frequencies were within 1.6% and nine in ten within 7%, soft ones worst, but no intensity was compared with a measurement; none of those tests was on a magnet."}, "notes": ["In our tests HSE06's electronic permittivity was 5% below the measured one in MnO, and 7 to 25% below PBEsol+U's in four oxides.", "By symmetry, the optical modes are 39Ag, seen in Raman spectra alone; and 42Au, seen in infrared spectra alone.", "Only a few kinds of bond are examined in naming a mode's motion, so it may also stretch others.", "The lines are at their harmonic, transverse frequencies. Stability away from Γ wasn't calculated. Intensities are areas, averaged over directions and for a mole of the formula as it's written. A relative one has the largest as 100, and is null where symmetry forbids the line. Only the main shares of the kinetic energy are given.", "The remaining notes are on the crystal's structure and ground state.", "r²SCAN binds monovalent Cu in oxides too weakly against divalent Cu and the metal, by about 0.1 eV for each Cu atom in our test against measurement. So it makes Cu₂O unstable against CuO and Cu, though the real one is stable.", "r²SCAN can choose the wrong magnetic order, or give one to a crystal that really has none."], "caution": "Some of these results are doubtful; see the notes after them.", "structure": {"cell": {"a": 5.396, "b": 5.629, "c": 14.25, "alpha": 95.94, "beta": 90.85, "gamma": 117.09}, "sites": [["Ag", "2i", 0.2887, 0.5939, 0.0906], ["Ag", "2i", 0.3328, 0.6789, 0.5906], ["Ba", "2i", 0.0527, 0.0715, 0.7521], ["Cu", "1a", 0, 0, 0], ["Cu", "1b", 0, 0, 0.5], ["V", "2i", 0.3344, 0.6741, 0.3723], ["V", "2i", 0.3713, 0.7428, 0.875], ["O", "2i", 0.0746, 0.7512, 0.4153], ["O", "2i", 0.1831, 0.4551, 0.9242], ["O", "2i", 0.2586, 0.3542, 0.3902], ["O", "2i", 0.2811, 0.992, 0.9171], ["O", "2i", 0.2692, 0.1498, 0.1071], ["O", "2i", 0.2848, 0.6697, 0.7583], ["O", "2i", 0.3344, 0.0931, 0.5786], ["O", "2i", 0.3484, 0.7085, 0.2558]], "relaxed_in": "r²SCAN", "starting_structure": "a calculated one from the Materials Project"}, "values": {"infrared_active_lines": 42, "strongest_line_cm-1": 734, "its_intensity_km_per_mol": 1773, "total_intensity_km_per_mol": 10071, "highest_polar_longitudinal_frequency_cm-1": 926, "lines": [{"frequency_cm-1": 30, "symmetry": "Ag", "relative_intensity": null, "raman_active": true, "kinetic_energy": "Ag 37%, Ba 33%, O 17%"}, {"frequency_cm-1": 44, "symmetry": "Ag", "relative_intensity": null, "raman_active": true, "kinetic_energy": "Ag 55%, Ba 23%"}, {"frequency_cm-1": 47, "symmetry": "Au", "relative_intensity": 0, "raman_active": false, "kinetic_energy": "Ag 63%, Cu 17%"}, {"frequency_cm-1": 53, "symmetry": "Au", "relative_intensity": 0, "raman_active": false, "kinetic_energy": "Ag 66%"}, {"frequency_cm-1": 58, "symmetry": "Ag", "relative_intensity": null, "raman_active": true, "kinetic_energy": "Ag 66%"}, {"frequency_cm-1": 60, "symmetry": "Ag", "relative_intensity": null, "raman_active": true, "kinetic_energy": "Ag 73%"}, {"frequency_cm-1": 68, "symmetry": "Au", "relative_intensity": 2, "raman_active": false, "kinetic_energy": "Ag 41%, O 31%"}, {"frequency_cm-1": 69, "symmetry": "Ag", "relative_intensity": null, "raman_active": true, "kinetic_energy": "Ag 84%"}, {"frequency_cm-1": 76, "symmetry": "Au", "relative_intensity": 0, "raman_active": false, "kinetic_energy": "Ag 45%, Ba 41%"}, {"frequency_cm-1": 80, "symmetry": "Au", "relative_intensity": 0, "raman_active": false, "kinetic_energy": "Ag 57%, Ba 28%"}, {"frequency_cm-1": 82, "symmetry": "Ag", "relative_intensity": null, "raman_active": true, "kinetic_energy": "Ag 77%"}, {"frequency_cm-1": 84, "symmetry": "Ag", "relative_intensity": null, "raman_active": true, "kinetic_energy": "Ba 53%, Ag 35%"}, {"frequency_cm-1": 89, "symmetry": "Ag", "relative_intensity": null, "raman_active": true, "kinetic_energy": "Ba 49%, Ag 37%"}, {"frequency_cm-1": 89, "symmetry": "Au", "relative_intensity": 0, "raman_active": false, "kinetic_energy": "Ba 47%, Ag 47%"}, {"frequency_cm-1": 92, "symmetry": "Au", "relative_intensity": 4, "raman_active": false, "kinetic_energy": "Ag 30%, O 27%, Cu 17%"}, {"frequency_cm-1": 95, "symmetry": "Au", "relative_intensity": 5, "raman_active": false, "kinetic_energy": "O 36%, Ag 21%, Ba 19%"}, {"frequency_cm-1": 96, "symmetry": "Ag", "relative_intensity": null, "raman_active": true, "kinetic_energy": "Ag 52%, Ba 25%"}, {"frequency_cm-1": 101, "symmetry": "Au", "relative_intensity": 0, "raman_active": false, "kinetic_energy": "Cu 40%, O 23%, Ag 22%"}, {"frequency_cm-1": 116, "symmetry": "Au", "relative_intensity": 2, "raman_active": false, "kinetic_energy": "O 26%, Ag 23%, V 21%"}, {"frequency_cm-1": 118, "symmetry": "Ag", "relative_intensity": null, "raman_active": true, "kinetic_energy": "Ba 42%, O 42%"}, {"frequency_cm-1": 125, "symmetry": "Au", "relative_intensity": 2, "raman_active": false, "kinetic_energy": "Cu 33%, O 27%, Ag 22%"}, {"frequency_cm-1": 125, "symmetry": "Ag", "relative_intensity": null, "raman_active": true, "kinetic_energy": "O 68%, V 20%"}, {"frequency_cm-1": 127, "symmetry": "Au", "relative_intensity": 3, "raman_active": false, "kinetic_energy": "Ag 31%, Cu 22%, O 22%"}, {"frequency_cm-1": 135, "symmetry": "Ag", "relative_intensity": null, "raman_active": true, "kinetic_energy": "O 67%, Ag 18%"}, {"frequency_cm-1": 136, "symmetry": "Au", "relative_intensity": 3, "raman_active": false, "kinetic_energy": "Cu 51%, O 24%"}, {"frequency_cm-1": 138, "symmetry": "Ag", "relative_intensity": null, "raman_active": true, "kinetic_energy": "O 65%, V 17%"}, {"frequency_cm-1": 144, "symmetry": "Ag", "relative_intensity": null, "raman_active": true, "kinetic_energy": "O 65%, V 24%"}, {"frequency_cm-1": 144, "symmetry": "Au", "relative_intensity": 2, "raman_active": false, "kinetic_energy": "O 55%, V 22%"}, {"frequency_cm-1": 146, "symmetry": "Au", "relative_intensity": 7, "raman_active": false, "kinetic_energy": "Ba 40%, O 31%"}, {"frequency_cm-1": 149, "symmetry": "Ag", "relative_intensity": null, "raman_active": true, "kinetic_energy": "O 61%, V 23%", "motion": "shifts VO₄ groups"}, {"frequency_cm-1": 166, "symmetry": "Ag", "relative_intensity": null, "raman_active": true, "kinetic_energy": "O 67%, V 21%"}, {"frequency_cm-1": 173, "symmetry": "Au", "relative_intensity": 2, "raman_active": false, "kinetic_energy": "O 86%", "motion": "turns VO₄ groups"}, {"frequency_cm-1": 181, "symmetry": "Au", "relative_intensity": 4, "raman_active": false, "kinetic_energy": "O 78%", "motion": "turns VO₄ groups"}, {"frequency_cm-1": 182, "symmetry": "Ag", "relative_intensity": null, "raman_active": true, "kinetic_energy": "O 62%, V 30%"}, {"frequency_cm-1": 193, "symmetry": "Ag", "relative_intensity": null, "raman_active": true, "kinetic_energy": "O 78%, V 17%", "motion": "turns VO₄ groups"}, {"frequency_cm-1": 194, "symmetry": "Au", "relative_intensity": 0, "raman_active": false, "kinetic_energy": "O 85%", "motion": "turns VO₄ groups"}, {"frequency_cm-1": 202, "symmetry": "Ag", "relative_intensity": null, "raman_active": true, "kinetic_energy": "O 54%, V 38%", "motion": "shifts VO₄ groups"}, {"frequency_cm-1": 209, "symmetry": "Au", "relative_intensity": 2, "raman_active": false, "kinetic_energy": "O 86%", "motion": "turns VO₄ groups"}, {"frequency_cm-1": 239, "symmetry": "Ag", "relative_intensity": null, "raman_active": true, "kinetic_energy": "O 82%, V 17%", "motion": "turns VO₄ groups"}, {"frequency_cm-1": 242, "symmetry": "Au", "relative_intensity": 3, "raman_active": false, "kinetic_energy": "O 53%, Cu 38%"}, {"frequency_cm-1": 251, "symmetry": "Au", "relative_intensity": 16, "raman_active": false, "kinetic_energy": "Cu 49%, O 40%"}, {"frequency_cm-1": 261, "symmetry": "Au", "relative_intensity": 0, "raman_active": false, "kinetic_energy": "O 52%, Cu 38%"}, {"frequency_cm-1": 262, "symmetry": "Ag", "relative_intensity": null, "raman_active": true, "kinetic_energy": "O 86%", "motion": "turns VO₄ groups"}, {"frequency_cm-1": 273, "symmetry": "Au", "relative_intensity": 4, "raman_active": false, "kinetic_energy": "O 49%, Cu 36%"}, {"frequency_cm-1": 298, "symmetry": "Au", "relative_intensity": 1, "raman_active": false, "kinetic_energy": "O 62%, Cu 27%"}, {"frequency_cm-1": 319, "symmetry": "Au", "relative_intensity": 2, "raman_active": false, "kinetic_energy": "O 93%", "motion": "bends VO₄ groups"}, {"frequency_cm-1": 324, "symmetry": "Ag", "relative_intensity": null, "raman_active": true, "kinetic_energy": "O 98%", "motion": "bends VO₄ groups"}, {"frequency_cm-1": 328, "symmetry": "Au", "relative_intensity": 1, "raman_active": false, "kinetic_energy": "O 79%, V 17%", "motion": "bends VO₄ groups"}, {"frequency_cm-1": 331, "symmetry": "Ag", "relative_intensity": null, "raman_active": true, "kinetic_energy": "O 84%, V 16%", "motion": "bends VO₄ groups"}, {"frequency_cm-1": 336, "symmetry": "Au", "relative_intensity": 2, "raman_active": false, "kinetic_energy": "O 88%", "motion": "bends VO₄ groups"}, {"frequency_cm-1": 340, "symmetry": "Ag", "relative_intensity": null, "raman_active": true, "kinetic_energy": "O 89%", "motion": "bends VO₄ groups"}, {"frequency_cm-1": 357, "symmetry": "Ag", "relative_intensity": null, "raman_active": true, "kinetic_energy": "O 93%", "motion": "bends VO₄ groups"}, {"frequency_cm-1": 357, "symmetry": "Au", "relative_intensity": 2, "raman_active": false, "kinetic_energy": "O 86%", "motion": "bends VO₄ groups"}, {"frequency_cm-1": 362, "symmetry": "Ag", "relative_intensity": null, "raman_active": true, "kinetic_energy": "O 93%", "motion": "bends VO₄ groups"}, {"frequency_cm-1": 364, "symmetry": "Au", "relative_intensity": 6, "raman_active": false, "kinetic_energy": "O 82%", "motion": "bends VO₄ groups"}, {"frequency_cm-1": 370, "symmetry": "Ag", "relative_intensity": null, "raman_active": true, "kinetic_energy": "O 80%, V 20%", "motion": "bends VO₄ groups"}, {"frequency_cm-1": 381, "symmetry": "Ag", "relative_intensity": null, "raman_active": true, "kinetic_energy": "O 83%, V 16%", "motion": "bends VO₄ groups"}, {"frequency_cm-1": 383, "symmetry": "Au", "relative_intensity": 3, "raman_active": false, "kinetic_energy": "O 83%", "motion": "bends VO₄ groups"}, {"frequency_cm-1": 387, "symmetry": "Ag", "relative_intensity": null, "raman_active": true, "kinetic_energy": "O 85%", "motion": "bends VO₄ groups"}, {"frequency_cm-1": 396, "symmetry": "Ag", "relative_intensity": null, "raman_active": true, "kinetic_energy": "O 89%", "motion": "bends VO₄ groups"}, {"frequency_cm-1": 397, "symmetry": "Au", "relative_intensity": 5, "raman_active": false, "kinetic_energy": "O 76%", "motion": "bends VO₄ groups"}, {"frequency_cm-1": 410, "symmetry": "Ag", "relative_intensity": null, "raman_active": true, "kinetic_energy": "O 90%", "motion": "bends VO₄ groups"}, {"frequency_cm-1": 421, "symmetry": "Au", "relative_intensity": 6, "raman_active": false, "kinetic_energy": "O 74%, Cu 17%", "motion": "bends VO₄ groups"}, {"frequency_cm-1": 432, "symmetry": "Au", "relative_intensity": 4, "raman_active": false, "kinetic_energy": "O 65%, V 24%", "motion": "bends VO₄ groups"}, {"frequency_cm-1": 449, "symmetry": "Au", "relative_intensity": 3, "raman_active": false, "kinetic_energy": "O 70%, Cu 17%", "motion": "bends VO₄ groups"}, {"frequency_cm-1": 718, "symmetry": "Ag", "relative_intensity": null, "raman_active": true, "kinetic_energy": "O 67%, V 33%", "motion": "stretches V–O antisymmetrically"}, {"frequency_cm-1": 722, "symmetry": "Ag", "relative_intensity": null, "raman_active": true, "kinetic_energy": "O 67%, V 33%", "motion": "stretches V–O antisymmetrically"}, {"frequency_cm-1": 734, "symmetry": "Au", "relative_intensity": 100, "raman_active": false, "kinetic_energy": "O 70%, V 30%", "motion": "stretches V–O antisymmetrically"}, {"frequency_cm-1": 747, "symmetry": "Au", "relative_intensity": 76, "raman_active": false, "kinetic_energy": "O 71%, V 29%", "motion": "stretches V–O antisymmetrically"}, {"frequency_cm-1": 759, "symmetry": "Au", "relative_intensity": 84, "raman_active": false, "kinetic_energy": "O 68%, V 32%", "motion": "stretches V–O antisymmetrically"}, {"frequency_cm-1": 776, "symmetry": "Au", "relative_intensity": 66, "raman_active": false, "kinetic_energy": "O 68%, V 32%", "motion": "stretches V–O antisymmetrically"}, {"frequency_cm-1": 779, "symmetry": "Ag", "relative_intensity": null, "raman_active": true, "kinetic_energy": "O 66%, V 34%", "motion": "stretches V–O antisymmetrically"}, {"frequency_cm-1": 784, "symmetry": "Ag", "relative_intensity": null, "raman_active": true, "kinetic_energy": "O 68%, V 32%", "motion": "stretches V–O antisymmetrically"}, {"frequency_cm-1": 808, "symmetry": "Au", "relative_intensity": 86, "raman_active": false, "kinetic_energy": "O 78%, V 21%", "motion": "stretches V–O"}, {"frequency_cm-1": 832, "symmetry": "Au", "relative_intensity": 5, "raman_active": false, "kinetic_energy": "O 93%", "motion": "stretches V–O"}, {"frequency_cm-1": 835, "symmetry": "Ag", "relative_intensity": null, "raman_active": true, "kinetic_energy": "O 94%", "motion": "stretches V–O"}, {"frequency_cm-1": 836, "symmetry": "Ag", "relative_intensity": null, "raman_active": true, "kinetic_energy": "O 97%", "motion": "stretches V–O"}, {"frequency_cm-1": 850, "symmetry": "Au", "relative_intensity": 25, "raman_active": false, "kinetic_energy": "O 83%, V 17%", "motion": "stretches V–O"}, {"frequency_cm-1": 859, "symmetry": "Ag", "relative_intensity": null, "raman_active": true, "kinetic_energy": "O 72%, V 28%", "motion": "stretches V–O antisymmetrically"}, {"frequency_cm-1": 876, "symmetry": "Au", "relative_intensity": 24, "raman_active": false, "kinetic_energy": "O 76%, V 24%", "motion": "stretches V–O"}, {"frequency_cm-1": 915, "symmetry": "Ag", "relative_intensity": null, "raman_active": true, "kinetic_energy": "O 73%, V 27%", "motion": "stretches V–O antisymmetrically"}]}, "ground_state": {"method": "r²SCAN", "program": "dft", "energy_above_hull_meV_per_atom": 13, "magnetic_order": "antiferromagnetic"}, "notes_on_the_results": {"notes": ["The second strongest line, at 808 cm⁻¹, is 86% as strong as the strongest, so a small error could make them change places.", "The Born charges, as means over directions and each element's atoms, are 1.28 for Ag, 2.85 for Ba, 2.34 for Cu, 3.99 for V and −1.97 for O. A line's dipole needn't follow from the mean Born charges, since their principal values run from 1.60 to 2.97 for Cu and from −3.96 to −0.86 for O.", "The remaining notes are on the crystal's structure and ground state.", "Without a U, the gap in r²SCAN of a compound with moments on an open d shell can be several times too narrow."]}, "run_times": {"this_property": ["r²SCAN finite-difference Γ-point phonons with their ground state (56 atoms, 36 k-points, spin-polarised): 3.4 h on 16 vCPUs (Intel Xeon).", "r²SCAN single point with Berry-phase polarisation, 85 runs (56 atoms, 84 k-points, spin-polarised): 2.6 to 13 min each on 16 vCPUs, summing to 7.8 h.", "HSE06 single point (56 atoms, 12 k-points, spin-polarised): 2.5 min on 16 vCPUs (AMD EPYC).", "HSE06 DFPT permittivity and Born charges with their ground state (56 atoms, 12 k-points, further k-points of its own for the field's response, spin-polarised): 46 min on 32 vCPUs (Intel Xeon).", "Together these used 204 vCPU-hours."]}}